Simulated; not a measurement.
{"formula": "FeSeS", "space_group": "P2/m", "property": "relaxed structure and formation energy", "method": {"name": "r²SCAN", "program": "dft", "known_error": "On compounds other than oxides and halides in our tests, it missed measured formation enthalpies by 0.06 eV per atom and volumes by 1.6% on average. Its competing phases and elements may have used any of our builds. Put on one zero, their energies agreed within 0.13 meV per atom in nine of ten, but about one magnetic run in fifty ended in another state."}, "notes": ["A learned potential took the relaxation's first steps, and DFT finished it. No distortion of lower symmetry was looked for, except any that an order of spins or orbitals brings, so the crystal may be unstable against one.", "The hull is built from a list of measured and predicted phases of these elements, in the same method. Most of those were relaxed by a learned potential and then loosely by DFT, which in a few left the potential's cell as it was.", "In our tests the cohesive energies of 22 transition metals missed by 0.4 eV per atom on average, and a compound carries its elements' errors in proportion.", "A label such as Fe1 counts that element's sites, in the structure's order."], "values": {"formation_energy_eV_per_atom": -0.36, "energy_above_hull_meV_per_atom": 60, "cohesive_energy_eV_per_atom": 3.74, "band_gap_eV": 0.81, "gap_is_direct": false, "least_direct_gap_eV": 1.12, "density_g_per_cm3": 6.14, "volume_Å3_per_atom": 15.03, "magnetic_order": "none", "dimensions_of_bonding": 3, "is_polar": false, "nearest_neighbours_Å": {"Fe–S": 2.26, "Fe–Se": 2.32}, "neighbours": {"Fe1": "4 S at 2.30 Å and 2 Se at 2.32 Å [FeS₄Se₂ octahedron, angles 81 to 99°]", "Fe2": "2 S at 2.26 Å and 4 Se at 2.33 Å [FeS₂Se₄ octahedron, angles 83 to 97°]", "Se": "3 Fe (1 at 2.32 and 2 at 2.33 Å) and 1 Se at 2.42 Å", "S": "3 Fe (1 at 2.26 and 2 at 2.30 Å) and 1 S at 2.46 Å"}, "shortest_distances_of_other_pairs_Å": {"Fe–Fe": 3.48}, "lowest_mixture_of_other_formulas": [{"formula": "FeS2", "space_group": "Pnnm", "share_of_atoms": 0.5, "formation_energy_eV_per_atom": -0.518, "structure_is_from": "the Materials Project"}, {"formula": "Fe4Se5", "space_group": "P4/n", "share_of_atoms": 0.375, "formation_energy_eV_per_atom": -0.429, "structure_is_from": "our own calculations"}, {"formula": "Se", "share_of_atoms": 0.125}], "energy_above_that_mixture_meV_per_atom": 60}, "structure": {"cell": {"a": 4.635, "b": 3.484, "c": 5.59, "beta": 92.2}, "sites": [["Fe", "1a", 0, 0, 0], ["Fe", "1h", 0.5, 0.5, 0.5], ["Se", "2m", 0.2133, 0, 0.6316], ["S", "2n", 0.2896, 0.5, 0.1278]], "relaxed_in": "r²SCAN", "before_relaxation": {"source": "a calculated one from the Open Quantum Materials Database", "space_group": "P2/m", "cell": {"a": 4.654, "b": 3.47, "c": 5.599, "beta": 92.55}, "sites": [["Fe", "1a", 0, 0, 0], ["Fe", "1h", 0.5, 0.5, 0.5], ["Se", "2m", 0.2171, 0, 0.6343], ["S", "2n", 0.284, 0.5, 0.1304]]}}, "notes_on_the_results": {"notes": ["Through its 2 Se and 4 S, Fe1 shares edges with 2 Fe, and corners with 8 Fe (Fe–S/Se–Fe 121 to 123°). Through its 4 Se and 2 S, Fe2 shares edges with 2 Fe, and corners with 8 Fe (Fe–S/Se–Fe 121 to 123°).", "The formation energy is relative to ferromagnetic bcc Fe, trigonal Se and orthorhombic S₈.", "Another structure of this formula, one from Alexandria in space group P2_1/c, lies 34 meV per atom below the crystal. That structure has a formation energy of −0.393 eV per atom and 14.9 Å³ per atom, and is listed with 12 atoms in its primitive cell. On its own mesh of k-points, that structure's gap is 1.1 eV in r²SCAN.", "The FeS₂ in the mixture lies 11 meV per atom below its usual form, which is in space group Pa-3 (COD 7700358).", "This is the lowest state found from seven collinear starts. With the two compared states relaxed and with the full k-points, the best magnetic state is ferrimagnetic, with moments of up to 3.2 μB, and lies 164 meV per Fe higher.", "The band gap is indirect, from a point near k = (0.39, 0, −0.08) to the zone-boundary point k = (0, 0.5, 0.5). The least direct gap lies at a point near k = (0.33, 0, −0.17). Here k is in the reciprocal axes of the conventional cell.", "At its size, the gap in r²SCAN is typically 20 to 40% too narrow, by our tests, and can be under half the real one."]}, "run_times": {"relaxation_and_ground_state": ["The learned potential PET-OMat, first guess at the structure, which DFT may not use (6 atoms): 9 s on 4 vCPUs (AMD EPYC).", "r²SCAN single point, 9 runs (6 atoms): from 6 s (120 k-points, light settings) to 22 s (320 k-points, spin-polarised, light settings) on 4 vCPUs (Intel Xeon), summing to 2.4 min.", "r²SCAN single point, 4 runs (spin-polarised): from 10 s (12 atoms, 150 k-points, light settings) to 17 s (6 atoms, 800 k-points) on 16 vCPUs (Intel Xeon), summing to 54 s.", "r²SCAN relaxation (6 atoms, 200 k-points, 7 steps): 17 s on 4 vCPUs (Intel Xeon).", "r²SCAN relaxation, 2 runs (6 atoms, spin-polarised): 23 s (360 k-points, 7 steps) and 24 s (800 k-points, 5 steps) on 16 vCPUs (Intel Xeon).", "r²SCAN single point with band energies (6 atoms, 240 k-points, bands at 366 k-points): 8 s on 16 vCPUs (Intel Xeon).", "r²SCAN single point with band energies, 2 runs (6 atoms, 240 k-points): 10 s (bands at 9 k-points) and 12 s (bands at 44 k-points) on 4 vCPUs (Intel Xeon).", "Together these used 42 vCPU-minutes."]}}